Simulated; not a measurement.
{"material": "ZnO with Co on 8.33% of the cation sites, stress-free", "series": ["ZnO with 4 X on cation sites, in a cell of 48 formula units, stress-free: the element X changes", "ZnO with n Co on cation sites, in a cell of 48 formula units, stress-free: the number n changes"], "method": "Plane-wave PAW DFT in our DFT code, with static nuclei, in a neutral periodic cell of 48 formula units, Zn44Co4O48. Structures were searched with the learned potential PET-MAD, which also proposed the steps, and relaxed on r²SCAN+rVV10's forces at the k-point (¼, ¼, ¼). Values in r²SCAN, PBEsol and LDA are each relaxed again in that functional, on its own lattice, and HSE06's are single points on the r²SCAN+rVV10 structures. Energies, gaps and charges are taken on four k-points that include Γ, after a search for lower electronic states, which also tries spin in the main method, and in the others if the gap is narrow. A gap is between the last filled and the first empty level there, a defect's included. The smooth cutoff is centred at 570 eV, or 510 eV in HSE06. The cell's size and c/a are free, and it keeps its hexagonal or cubic shape. The cations are in one fixed quasi-random arrangement. The moments of Co start high and parallel, and there is no Hubbard U. The search for lower states seldom changes that order, though opposed moments can lie lower, and by unlike amounts in different structures. Coordinations are Hoppe's effective ones, with their weighted bond lengths. The layered structure is the wurtzite's own cell, relaxed with each column's mean buckling held at zero, so it needn't be a minimum. Rock salt and zinc blende have a quasi-random arrangement of their own. Two cells' levels are lined up by the mean electrostatic potential at their O atoms. There is no vibrational, surface or interface energy.", "known_errors": ["The checks against measurements give mean differences, for r²SCAN+rVV10 unless another method is named. Our marks were set beforehand. A value's is in brackets, and changes between compositions or stresses have to be within 50% of their size, with 80% going the right way.", "The lattice constant a, against AlScN and GaScN films: 0.8% off on 13 values (mark 1%); the changes are 31% off; 9 of 9 go the right way. This met our marks.", "The ratio c/a, against AlScN, AlBN, GaScN and ZnMgO films: 0.9% off on 20 values (mark 1.5%); the changes are 33% off; 12 of 12 go the right way. This met our marks.", "The HSE06 gap, against AlScN, AlBN, AlYN and ZnMgO films: 12% off on 13 values (mark 10%); the changes are 39% off; 7 of 8 go the right way. This missed our marks.", "The dopant's share past which rock salt is lower than wurtzite, against where it first appears in films: 33% off on 4 values (mark 25%). This missed our marks. It's 49% against 35 to 40% in AlScN, 37% against 58% in ZnMgO, and 19% against 30% in AlCrN.", "Other dopants weren't checked, nor the effects of vacancies or strain.", "VASP's r²SCAN+rVV10 differs by 1% on 7 energies (of 339 meV per formula unit on average).", "In undoped crystals, on 33 energies (of 350 meV per formula unit on average), the differences from the RPA are 3% for r²SCAN+rVV10, 5% for r²SCAN, 9% for PBEsol, 6% for LDA and 4% for HSE06.", "A doped cell's stress-free phases are searched twice, the second time harder. So a lower form may remain.", "Another quasi-random arrangement of the dopants changed 36 energies between phases by 5% on average, and 27 meV per formula unit at most."], "doubts": ["Some of these results are doubtful; see the notes after them."], "energy_over_the_wurtzite_phase_meV_per_formula_unit": {"layered hexagonal (held flat)": {"r²SCAN+rVV10": 108.3, "r²SCAN": 119.9, "PBEsol": 121.4, "LDA": 121.1, "HSE06": 133.2, "methods_agree_on_the_sign": "yes"}, "rock salt": {"r²SCAN+rVV10": 137.6, "r²SCAN": 192.3, "PBEsol": 213.6, "LDA": 198.6, "HSE06": 247.4, "methods_agree_on_the_sign": "yes"}, "zinc blende": {"r²SCAN+rVV10": 16.2, "r²SCAN": 16.9, "PBEsol": 10.4, "LDA": 7.9, "HSE06": 22.8, "methods_agree_on_the_sign": "yes"}}, "lowest_of_these": {"r²SCAN+rVV10": "wurtzite", "r²SCAN": "wurtzite", "PBEsol": "wurtzite", "LDA": "wurtzite", "HSE06": "wurtzite"}, "changes": {"from": "ZnO, stress-free", "the layered hexagonal (held flat) phase's energy over the wurtzite phase's, in meV per formula unit": {"r²SCAN+rVV10": 0.7, "r²SCAN": 1.1, "PBEsol": -0.3, "LDA": -3.3, "HSE06": 2.0, "methods_agree_on_the_sign": "too close to tell"}, "the rock salt phase's energy over the wurtzite phase's, in meV per formula unit": {"r²SCAN+rVV10": -14.1, "r²SCAN": -13.6, "PBEsol": -10.6, "LDA": -18.1, "HSE06": -16.0, "methods_agree_on_the_sign": "yes"}, "the zinc blende phase's energy over the wurtzite phase's, in meV per formula unit": {"r²SCAN+rVV10": -1.2, "r²SCAN": -1.1, "PBEsol": -3.6, "LDA": -5.3, "HSE06": -0.1, "methods_agree_on_the_sign": "too close to tell"}, "the wurtzite phase's gap, in eV": {"r²SCAN+rVV10": -1.18, "r²SCAN": -1.19, "PBEsol": -0.72, "LDA": -0.81, "HSE06": -0.61, "methods_agree_on_the_sign": "yes"}, "the wurtzite phase's last filled and first empty levels, in eV": {"HSE06": [0.65, 0.04]}}, "phases": {"wurtzite": {"search": "PET-MAD relaxed 51 starts, of which 51 kept this phase, and r²SCAN+rVV10 refined 2.", "r²SCAN+rVV10": {"a_A": 3.226, "c_A": 5.197, "c_over_a": 1.611, "mean_u": 0.3797, "least_and_most_buckling_of_a_column_A": [0.62, 0.63], "volume_per_cation_site_A3": 23.41, "by_element": {"Zn": {"coordination": 4.0, "bond_A": 1.966, "bader_charge_e": 1.29}, "Co": {"coordination": 4.0, "bond_A": 1.97, "bader_charge_e": 1.28}, "O": {"coordination": 4.0, "bond_A": 1.967, "bader_charge_e": -1.29}}, "moment_muB": 12.0}, "r²SCAN": {"a_A": 3.236, "c_A": 5.212}, "PBEsol": {"a_A": 3.227, "c_A": 5.213}, "LDA": {"a_A": 3.184, "c_A": 5.151}, "gap_eV": {"r²SCAN+rVV10": 0.03, "r²SCAN": 0.07, "PBEsol": 0.0, "LDA": 0.0, "HSE06": 1.96}}, "layered hexagonal (held flat)": {"r²SCAN+rVV10": {"a_A": 3.414, "c_A": 4.436, "c_over_a": 1.299, "mean_u": 0.5, "least_and_most_buckling_of_a_column_A": [0.0, 0.0], "volume_per_cation_site_A3": 22.38, "by_element": {"Zn": {"coordination": 4.4, "bond_A": 2.024, "bader_charge_e": 1.31}, "Co": {"coordination": 4.5, "bond_A": 2.025, "bader_charge_e": 1.29}, "O": {"coordination": 4.4, "bond_A": 2.024, "bader_charge_e": -1.31}}, "moment_muB": 12.0}, "r²SCAN": {"a_A": 3.419, "c_A": 4.464}, "PBEsol": {"a_A": 3.409, "c_A": 4.475}, "LDA": {"a_A": 3.37, "c_A": 4.409}, "gap_eV": {"r²SCAN+rVV10": 0.14, "r²SCAN": 0.19, "PBEsol": 0.0, "LDA": 0.0, "HSE06": 2.16}, "last_filled_and_first_empty_levels'_shifts_from_the_wurtzite_phase_eV": {"HSE06": [-0.14, 0.06]}}, "rock salt": {"search": "PET-MAD relaxed 51 starts, of which 51 kept this phase, and r²SCAN+rVV10 refined 2.", "r²SCAN+rVV10": {"a_A": 4.252, "volume_per_cation_site_A3": 19.22, "by_element": {"Zn": {"coordination": 6.0, "bond_A": 2.126, "bader_charge_e": 1.34}, "Co": {"coordination": 6.0, "bond_A": 2.125, "bader_charge_e": 1.32}, "O": {"coordination": 6.0, "bond_A": 2.126, "bader_charge_e": -1.34}}, "moment_muB": 12.0}, "r²SCAN": {"a_A": 4.265}, "PBEsol": {"a_A": 4.258}, "LDA": {"a_A": 4.206}, "gap_eV": {"r²SCAN+rVV10": 0.68, "r²SCAN": 0.67, "PBEsol": 0.0, "LDA": 0.0, "HSE06": 2.49}, "last_filled_and_first_empty_levels'_shifts_from_the_wurtzite_phase_eV": {"HSE06": [-0.24, 0.29]}}, "zinc blende": {"search": "PET-MAD relaxed 51 starts, of which 51 kept this phase, and r²SCAN+rVV10 refined 2.", "r²SCAN+rVV10": {"a_A": 4.539, "volume_per_cation_site_A3": 23.38, "by_element": {"Zn": {"coordination": 4.0, "bond_A": 1.965, "bader_charge_e": 1.28}, "Co": {"coordination": 4.0, "bond_A": 1.967, "bader_charge_e": 1.27}, "O": {"coordination": 4.0, "bond_A": 1.965, "bader_charge_e": -1.28}}, "moment_muB": 12.1}, "r²SCAN": {"a_A": 4.553}, "PBEsol": {"a_A": 4.544}, "LDA": {"a_A": 4.486}, "gap_eV": {"r²SCAN+rVV10": 0.02, "r²SCAN": 0.03, "PBEsol": 0.0, "LDA": 0.0, "HSE06": 1.93}, "last_filled_and_first_empty_levels'_shifts_from_the_wurtzite_phase_eV": {"HSE06": [-0.08, -0.11]}}}, "r²SCAN+rVV10_structure_of_the_wurtzite_phase": {"cell_A": [[9.677, 0.0, 0.0], [0.0, 11.174, 0.0], [0.0, 0.0, 10.393]], "fractional_positions": {"Zn": "0.9999 0.0000 0.0001; 0.1666 0.2500 0.0001; 0.0001 0.1667 0.2502; 0.1668 0.4166 0.2501; 0.0000 0.9999 0.5001; 0.1667 0.2500 0.5001; 0.0000 0.1667 0.7501; 0.1666 0.4167 0.7502; 0.9999 0.5000 0.0001; 0.1665 0.7500 0.0001; 0.0000 0.6667 0.2502; 0.1666 0.9166 0.2501; 0.0001 0.4999 0.5002; 0.1667 0.7499 0.5002; 0.0000 0.6666 0.7501; 0.1667 0.9167 0.7501; 0.3333 0.0000 0.0001; 0.4999 0.2503 0.9997; 0.3334 0.1668 0.2500; 0.5002 0.4166 0.2500; 0.5000 0.2497 0.5000; 0.3333 0.1665 0.7501; 0.3334 0.4999 0.9999; 0.4998 0.7501 0.0000; 0.3334 0.6667 0.2501; 0.5002 0.9166 0.2501; 0.5001 0.7499 0.5001; 0.3333 0.6669 0.7501; 0.5000 0.9168 0.7500; 0.6666 0.0000 0.0000; 0.8333 0.2500 0.0001; 0.6667 0.1667 0.2499; 0.8334 0.4167 0.2500; 0.6667 0.0000 0.5001; 0.8333 0.2500 0.5000; 0.6667 0.1667 0.7502; 0.8333 0.4166 0.7501; 0.6663 0.4998 0.9997; 0.8333 0.7500 0.0001; 0.8334 0.9167 0.2501; 0.6670 0.5002 0.4999; 0.8332 0.7500 0.5000; 0.6667 0.6667 0.7501; 0.8334 0.9167 0.7501", "Co": "0.3333 0.9999 0.4996; 0.4996 0.4169 0.7485; 0.3336 0.4998 0.4999; 0.6667 0.6666 0.2494", "O": "0.0001 0.0001 0.1899; 0.1667 0.2500 0.1898; 0.0000 0.1666 0.4399; 0.1666 0.4165 0.4398; 0.0001 0.0000 0.6899; 0.1667 0.2500 0.6899; 0.9999 0.1667 0.9398; 0.1665 0.4167 0.9400; 0.0001 0.5000 0.1899; 0.1667 0.7499 0.1899; 0.0000 0.6666 0.4400; 0.1663 0.9164 0.4398; 0.0000 0.4999 0.6899; 0.1666 0.7501 0.6899; 0.9999 0.6667 0.9398; 0.1666 0.9167 0.9399; 0.3334 0.0000 0.1900; 0.5001 0.2500 0.1896; 0.3333 0.1670 0.4397; 0.5006 0.4164 0.4398; 0.3333 0.0000 0.6900; 0.5000 0.2496 0.6897; 0.3332 0.1666 0.9399; 0.4998 0.4167 0.9395; 0.3335 0.5000 0.1899; 0.4997 0.7502 0.1897; 0.3334 0.6668 0.4398; 0.5004 0.9165 0.4398; 0.3326 0.5004 0.6902; 0.5000 0.7500 0.6899; 0.3332 0.6667 0.9399; 0.4999 0.9167 0.9398; 0.6668 0.0000 0.1898; 0.8335 0.2500 0.1899; 0.6667 0.1666 0.4397; 0.8335 0.4167 0.4398; 0.6668 0.0001 0.6899; 0.8334 0.2500 0.6898; 0.6666 0.1667 0.9399; 0.8333 0.4167 0.9398; 0.6668 0.4996 0.1896; 0.8338 0.7502 0.1898; 0.6666 0.6667 0.4399; 0.8333 0.9167 0.4399; 0.6670 0.5002 0.6897; 0.8334 0.7500 0.6898; 0.6666 0.6667 0.9400; 0.8332 0.9167 0.9398"}}, "notes_on_the_results": {"doubts": ["In r²SCAN+rVV10 the wurtzite phase has almost no gap, for which these k-points are few.", "In r²SCAN+rVV10 the layered phase has almost no gap, for which these k-points are few.", "In the zinc blende phase our DFT code warned of lower_energy_magnetic_state.", "In r²SCAN+rVV10 the zinc blende phase has almost no gap, for which these k-points are few."]}, "run_times": ["one phase's search with PET-MAD, and its r²SCAN+rVV10 relaxations in our DFT code, 6 runs (96 atoms): 88 to 319 s each on 8 vCPUs (AMD EPYC, AMD EPYC 9755, Intel Xeon).", "one route's r²SCAN+rVV10 relaxations and elastic bands in our DFT code, with starts and steps from PET-MAD (96 atoms): 1,964 s on 8 vCPUs (AMD EPYC 9755).", "r²SCAN+rVV10 single points in our DFT code, with a search for lower electronic states and Bader charges (96 atoms): 3,246 s on 8 vCPUs (AMD EPYC 9755).", "the phases, bands and saddle relaxed again in r²SCAN, in our DFT code, with steps from PET-MAD (96 atoms): 1,776 s on 8 vCPUs (AMD EPYC 9755).", "r²SCAN single points in our DFT code, with a search for lower electronic states (96 atoms): 2,524 s on 8 vCPUs (AMD EPYC 9755).", "the phases, bands and saddle relaxed again in PBEsol, in our DFT code, with steps from PET-MAD (96 atoms): 1,895 s on 8 vCPUs (AMD EPYC 9755).", "PBEsol single points in our DFT code, with a search for lower electronic states (96 atoms): 1,504 s on 8 vCPUs (AMD EPYC 9755).", "the phases, bands and saddle relaxed again in LDA, in our DFT code, with steps from PET-MAD (96 atoms): 1,377 s on 8 vCPUs (AMD EPYC 9755).", "LDA single points in our DFT code, with a search for lower electronic states (96 atoms): 1,049 s on 8 vCPUs (AMD EPYC 9755).", "HSE06 single points in our DFT code, with a search for lower electronic states (96 atoms): 175 s on one H100."]}